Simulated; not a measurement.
{"formula": "AlN", "space_group": "P6_3mc", "property": "self-trapping of a carrier as a small polaron", "of": {"carrier": "electron"}, "method": {"name": "r²SCAN supercell at one k-point, searched from several distortions in PBEsol, with the carrier's self-interaction avoided by taking its energy from an orbital of the distorted, neutral cell and its forces from a run with a twentieth of it, and corrected for the cell's size", "program": "VASP 6.6.1, with our DFT code for the permittivities, and pydefect 0.10.1 for the correction", "known_error": "In 34 cases in oxides and halides, of which only three were free holes, it agreed with measurement on whether a carrier traps itself."}, "notes": ["A starting distortion around a single atom was calculated for Al, and for no other element.", "The remaining notes are on the crystal's structure and ground state.", "A crystal with this formula and space group has been made, but this one began from another, predicted structure, and needn't have the same arrangement of atoms.", "The gap in r²SCAN is typically 20 to 30% too narrow, by our tests."], "values": {"trapping_energy_eV": 0.0}, "structure": {"cell": {"a": 3.097, "c": 10.034}, "sites": [["Al", "2a", 0, 0, 0], ["Al", "2b", "1/3", "2/3", 0.2489], ["N", "2a", 0, 0, 0.3105], ["N", "2b", "1/3", "2/3", 0.0605]], "relaxed_in": "r²SCAN", "starting_structure": "a calculated one from the Open Quantum Materials Database"}, "ground_state": {"method": "r²SCAN", "program": "our DFT code", "energy_above_hull_meV_per_atom": 13, "magnetic_order": "none"}, "notes_on_the_results": {"notes": ["The supercell has 96 atoms, and its images lie 10.0 Å apart. In that cell, at one mean-value k-point, away from Γ, VASP relaxed three starting distortions with PBEsol, in which none bound the electron, and then the likeliest of them with r²SCAN. In r²SCAN, at that k-point, the undistorted cell's lowest empty orbital is 59% on Al and 41% on N, counting only what lies within spheres about the atoms, which would miss much of it if it is s-like.", "No self-trapped electron was found. Held on and around one N (one with 4 Al neighbours), it costs 0.17 eV more than a free electron at the conduction-band bottom, and is on the verge of spreading out. So the trapping energy is given as 0. A large polaron, wider than the cell, isn't ruled out.", "The remaining notes are on the crystal's structure and ground state.", "The crystal lies 13 meV per atom above another structure of this formula, a measured one (COD 9008860) in space group P6_3mc too but with its atoms arranged differently."]}, "run_times": {"this_property": ["Our DFT code, r²SCAN single point (8 atoms, 192 k-points): 7 s on 4 vCPUs (AMD EPYC).", "Our DFT code, r²SCAN DFPT Γ-point phonons, permittivity and Born charges with their ground state (8 atoms, 192 k-points, further k-points of its own for the field's response): 11 s on 16 vCPUs (AMD EPYC).", "pydefect, finite-size charge corrections: 3 s on 4 vCPUs (AMD EPYC)."]}}